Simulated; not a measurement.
{"formula": "C18H10N2O", "space_group": "P-1", "property": "spin–orbit splittings at the band edges", "method": {"name": "r²SCAN with spin–orbit coupling", "program": "dft", "known_error": "In our tests on 11 semiconductors with no atom heavier than tellurium, r²SCAN's split-off energies were typically 5% under the measured ones (in Carrier and Wei, arXiv:cond-mat/0403409), while its gaps are usually too narrow, and its spin splittings have had only one test against measurement (Sakano et al., arXiv:1205.3005)."}, "notes": ["The bands, and so the gap, were made self-consistent with spin–orbit coupling, with no atom moved.", "The crystal has an inversion, which with time reversal keeps every level twofold, so no band's spins are split.", "Coordinates of k are in the reciprocal axes of the conventional cell."], "caution": "The crystal's structure or ground state is in some doubt; see the notes after the results.", "structure": {"cell": {"a": 7.199, "b": 9.308, "c": 9.857, "alpha": 76.83, "beta": 74.96, "gamma": 85.72}, "sites": [["C", "2i", 0.0558, 0.3682, 0.2382], ["C", "2i", 0.0703, 0.5407, 0.6824], ["C", "2i", 0.0878, 0.3899, 0.7471], ["C", "2i", 0.1038, 0.2194, 0.2872], ["C", "2i", 0.1649, 0.4292, 0.0981], ["C", "2i", 0.1842, 0.5879, 0.5359], ["C", "2i", 0.2011, 0.7345, 0.4555], ["C", "2i", 0.1985, 0.2922, 0.6752], ["C", "2i", 0.2133, 0.0916, 0.8853], ["C", "2i", 0.2338, 0.1381, 0.7367], ["C", "2i", 0.2593, 0.9475, 0.9435], ["C", "2i", 0.2887, 0.479, 0.4672], ["C", "2i", 0.2995, 0.0372, 0.648], ["C", "2i", 0.3122, 0.7677, 0.3159], ["C", "2i", 0.3265, 0.8479, 0.8549], ["C", "2i", 0.3454, 0.8935, 0.7074], ["C", "2i", 0.3981, 0.5116, 0.3256], ["C", "2i", 0.4085, 0.6561, 0.2498], ["H", "2i", 0.0102, 0.3491, 0.8574], ["H", "2i", 0.128, 0.8241, 0.502], ["H", "2i", 0.1662, 0.1688, 0.9552], ["H", "2i", 0.2426, 0.9134, 0.0586], ["H", "2i", 0.3244, 0.8823, 0.2599], ["H", "2i", 0.3117, 0.071, 0.5334], ["H", "2i", 0.3622, 0.7351, 0.9007], ["H", "2i", 0.3964, 0.8164, 0.6377], ["H", "2i", 0.4748, 0.4239, 0.2771], ["H", "2i", 0.4951, 0.6812, 0.1399], ["O", "2i", 0.2911, 0.3342, 0.5352], ["N", "2i", 0.1531, 0.0976, 0.3204], ["N", "2i", 0.2575, 0.4783, 0.9836]], "relaxed_in": "r²SCAN+rVV10", "starting_structure": "a measured one from the Crystallography Open Database"}, "values": {"r²SCAN_gap_without_the_coupling_eV": 1.99, "r²SCAN_gap_with_the_coupling_eV": 1.99, "valence_top_at": "zone-boundary point k = (0.5, 0.5, 0.5)", "conduction_bottom_at": "near k = (0.33, 0.46, 0.15)", "valence_spin_splitting_meV": 0, "valence_spin_splitting_coefficient_α_eV_Å": 0, "conduction_spin_splitting_meV": 0, "conduction_spin_splitting_coefficient_α_eV_Å": 0}, "ground_state": {"method": "r²SCAN+rVV10", "program": "dft", "energy_above_hull_meV_per_atom": 280, "magnetic_order": "none"}, "notes_on_the_results": {"notes": ["Without the coupling, neither edge is a threefold level that lies clear of the other bands, so no split-off energy is given.", "The remaining notes are on the crystal's structure and ground state.", "Its volume ends 7% smaller than in the measured structure from which it began. The calculation leaves out thermal and zero-point expansion.", "In our tests on crystals of molecules, so narrow a gap in r²SCAN+rVV10 was typically 25 to 40% narrower than HSE06's, which may itself be too narrow."]}, "run_times": {"this_property": ["r²SCAN single point, 2 runs (62 atoms): 12 s (18 k-points) and 16 s (72 k-points) on 16 vCPUs.", "r²SCAN single point with band energies, 3 runs (62 atoms, 18 k-points): from 13 s (bands at 15 k-points) to 44 s (bands at 77 k-points) on 16 vCPUs (Intel Xeon), summing to 87 s.", "r²SCAN+SOC single point with band energies (62 atoms, 18 k-points, with a search for the band edges over many further k-points): 33 s on 16 vCPUs (Intel Xeon).", "Together these used 39 vCPU-minutes."]}}